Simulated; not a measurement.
{"stack_from_the_bottom_up": "W(110) | one sheet of 2H-MoS2 | W(110)", "subject": "The electrical resistance and the adhesion of a thin crystalline layer between two conductors, as at the floor of a via in a chip's wiring.", "series": ["Conductors on both sides of one sheet of 2H-MoS2 (what changes is the conductor, and with it the match of the lattices)", "Liners between two crystals of W(110) (what changes is the liner, which is one sheet, a film of about 1 nm, or a few such films)"], "method": {"structure": "Plane-wave PAW r²SCAN+rVV10 in our DFT code, at 0 K, with a smooth cutoff centred on 450 eV and no spin–orbit coupling. The slab has 75 atoms and 43 Å², with vacuum beyond it and a dipole correction. Its crystals share one plane lattice, at which each bulk was relaxed along the normal. Each lead's outer planes keep that bulk's spacing, and the upper ones move as one block. The rest was relaxed with 20 k-points in the plane and 0.2 eV of Gaussian smearing, without spin.", "search": "The learned potentials PET-MAD-XS and PET-MAD proposed forms, in 360 relaxations and short anneals. Those varied each crystal's translation and twin, and the number of each lead's atoms at its face (by whole formula units), which come from or go to its bulk. 2 of 2 independent searches ended within 0.01 J/m² of PET-MAD's lowest. r²SCAN+rVV10 relaxed 3 forms, and the lowest that kept both leads' crystals whole is given. The faces, their terminations and orientation, and the repeat were chosen, and not searched. The interfaces were kept sharp, so mixing and reaction weren't tried.", "resistance": "Landauer transmission at zero bias between two semi-infinite perfect crystals, from plane-wave PAW DFT in our DFT code, in r²SCAN, PBEsol, LAK (the meta-GGA of Lebeda, Aschebrock and Kümmel) and PBEsol+SOC (with spin–orbit coupling), all on one structure. The junction's potential comes from a slab of 135 atoms, with about 15 Å or more of each crystal, k-points that span 38 Å or more, a Gaussian smearing of 0.1 eV and no search for lower electronic states. Each crystal's potential comes from a bulk run of its own. The plane waves fade out smoothly around 450 eV in r²SCAN, 330 eV in PBEsol, 570 eV in LAK and 330 eV in PBEsol+SOC. The conductance per area, G, is averaged over the electrons' energies at 300 K, with the atoms at rest, and is summed over 110 inequivalent k-points in r²SCAN, on a fixed mesh of 18×12. With G₁ and G₂ the perfect crystals' ballistic conductances, the specific resistance is 1/G − (1/G₁ + 1/G₂)/2, a formula that takes the arriving electrons' directions to be randomised. 1 fΩ m² is 10⁻¹⁵ Ω m².", "adhesion": "The work of adhesion parts two materials. A bare lead is left with a perfect, pure face, for which any atoms come from or go to its bulk, and a film stays on its other side. The stack has the same layers from both ends, so only its upper side was parted. Each half keeps the stack's plane lattice, and was shaken and relaxed by r²SCAN+rVV10, with no search for reconstructions. The energies are single points with 40 k-points and 0.15 eV of smearing, extrapolated to none, each with a search for lower electronic states, which tries other magnetic orders in r²SCAN+rVV10 only. rev-vdW-DF2 and vdW-DF-cx use r²SCAN+rVV10's structures, scaled evenly to their own mean volume of the two leads."}, "checks_and_errors": {"resistance": "This method missed its lab check. On sharp joins of 27 pairs of elemental metals, the main method differed from the resistances measured in cold, mostly sputtered multilayers by a factor of 1.8 on average, with 16 too high, and several off by over threefold. A magnet counted by a quarter of the sum of its two spins' resistances. Without the 4 pairs that mix most in those samples the mean factor was 1.6. Where two pairs' measurements differ by over 75%, it ordered them rightly 83% of the time. Through a layer of h-BN it was many orders of magnitude under the one measurement, whose transferred sheet may not have been in clean contact. We found no usable measurement for a conducting liner, a residue or a compound's join. As a second code, SIESTA with TBtrans repeated 88 of our smaller junctions in PBEsol, on the same structures and by the same formula. Of those, 53 had a liner or residue, and 81 were drawn at random. It gave no result on 2 more. It hadn't finished 2 more. Our DFT code's whole resistance differed from SIESTA's by a median 1.9%, and by at most 17%.", "adhesion": "Works of adhesion missed our lab check, on 12 similar pairs, nearly all with Cu. Clean cells at 0 K differed from the measurements, most of which were made hot, by 99% of their size on average (10 too high).", "our_tests_of_these_stacks": "In 12 stacks, longer leads with refined k-points moved the resistance by under 4%, but by 9% through graphene. In eight, denser k-points moved the work by under 1%. Relaxing 4 Å more of each lead moved the work by up to 3%, and the resistance by up to 4% in six joins and by 5, 9 and 21% through three crystalline films. In 11 such stacks drawn at random, a search of twice the effort from another seed found a form over 0.01 J/m² lower once, by 0.08 J/m². The match matters more: Mo(001) | TiN(001) | Mo(001) had about three times the resistance and twice the adhesion with Mo[100] along TiN[110], atom for atom, as with their cube axes aligned, at 8:9 cells.", "limits": "The film has no vacancies or grain boundaries, and its atoms are at rest, so it lacks a real film's own resistivity, and its resistance needn't rise with its thickness. A real liner is often amorphous, off its formula or oxidised. A small repeat has no widely spaced misfit dislocations, and fixes the crystals' orientation and strain."}, "layers_in_r²SCAN+rVV10": {"lower W": {"crystal": "bcc", "surface_cells": 6, "principal_strains_in_the_plane_percent": [1.2, 0.2], "strain_along_the_normal_percent": -0.6}, "2H-MoS2": {"crystal": "2H", "surface_cells": 5, "principal_strains_in_the_plane_percent": [-0.2, -1.2], "height_from_its_lowest_atom_to_its_highest_A": 4.11, "mean_and_largest_distance_of_an_atom_from_its_crystal's_site_A": [0.19, 0.56], "least_angle_between_its_closest_rows_and_those_of_the_crystal_below_deg": 19}, "upper W": {"crystal": "bcc", "surface_cells": 6, "principal_strains_in_the_plane_percent": [1.2, 0.2], "strain_along_the_normal_percent": -0.6, "least_angle_between_its_closest_rows_and_those_of_the_crystal_below_deg": 19}, "atoms_added_to_the_lower_and_the_upper_lead's_perfect_face": [0, 0]}, "resistance": {"by_method": {"r²SCAN": {"specific_resistance_fOhm_m2": 3.28, "conductance_per_fOhm_m2": 0.2219, "perfect_crystal's_ballistic_conductance_per_fOhm_m2": 0.813, "percent_of_channels_reflected": 72.7, "change_in_the_resistance_on_every_other_k_point_percent": -5.8}, "PBEsol": {"specific_resistance_fOhm_m2": 3.03, "conductance_per_fOhm_m2": 0.2406, "perfect_crystal's_ballistic_conductance_per_fOhm_m2": 0.886, "percent_of_channels_reflected": 72.8, "program's_estimate_of_the_k_sum's_error_in_the_conductance_percent": 0.9}, "LAK": {"specific_resistance_fOhm_m2": 3.61, "conductance_per_fOhm_m2": 0.2005, "perfect_crystal's_ballistic_conductance_per_fOhm_m2": 0.724, "percent_of_channels_reflected": 72.3, "change_in_the_resistance_on_every_other_k_point_percent": -4.0}, "PBEsol+SOC": {"specific_resistance_fOhm_m2": 3.37, "conductance_per_fOhm_m2": 0.211, "perfect_crystal's_ballistic_conductance_per_fOhm_m2": 0.733, "percent_of_channels_reflected": 71.2, "change_in_the_resistance_on_every_other_k_point_percent": -1.8}}, "range_across_methods_as_percent_of_their_mean": 17.4, "what_it_adds_to_a_via_of_10_by_10_nm_in_r²SCAN_ohm": 32.8}, "adhesion": {"2H-MoS2 | upper W": {"work_of_adhesion_J_m2": {"r²SCAN+rVV10": 1.95, "rev-vdW-DF2": 1.73, "vdW-DF-cx": 1.96}, "work_functions_of_the_parted_faces_in_r²SCAN+rVV10_eV": {"lower half": 4.92, "upper half": 4.91}}}, "other_low_forms": [{"r²SCAN+rVV10_energy_over_the_given_form_J_m2": 0.023, "r²SCAN_specific_resistance_fOhm_m2": 3.51}], "with_copper_for_comparison": {"Cu(111) | one sheet of 2H-MoS2 | Cu(111)": {"specific_resistance_fOhm_m2": {"r²SCAN": 2.29, "PBEsol": 2.54, "LAK": 2.0}, "work_of_adhesion_J_m2": {"r²SCAN+rVV10": 1.05, "rev-vdW-DF2": 0.84, "vdW-DF-cx": 1.01}}}, "bonds_and_charges_in_r²SCAN+rVV10": {"lower W | 2H-MoS2": {"spacing_of_the_two_first_layers_A": 2.2, "their_ranges_of_heights_A": [0.1, 0.56], "pairs_of_the_two_materials": {"W-S": {"shortest_A": 2.43, "within_3.0_A": {"per_nm2": 20.9, "mean_A": 2.53}}, "W-Mo": {"shortest_A": 3.6}}, "atoms_at_the_interface": {"lower W": {"W": {"atoms": 6, "mean_bader_charge_e": 0.25}}, "2H-MoS2": {"S": {"atoms": 5, "mean_bader_charge_e": -0.91}}}}, "2H-MoS2 | upper W": {"spacing_of_the_two_first_layers_A": 2.21, "their_ranges_of_heights_A": [0.57, 0.07], "pairs_of_the_two_materials": {"S-W": {"shortest_A": 2.42, "within_3.0_A": {"per_nm2": 20.9, "mean_A": 2.54}}, "Mo-W": {"shortest_A": 3.74}}, "atoms_at_the_interface": {"2H-MoS2": {"S": {"atoms": 5, "mean_bader_charge_e": -0.89}}, "upper W": {"W": {"atoms": 6, "mean_bader_charge_e": 0.25}}}}, "the leads' deeper relaxed planes": {"lower W": {"W": {"atoms": 12, "mean_bader_charge_e": 0.02}}, "upper W": {"W": {"atoms": 12, "mean_bader_charge_e": 0.02}}}, "net_bader_charge_e_per_nm2": {"lower W": 4.1, "2H-MoS2": -8.2, "upper W": 4.1}}, "structure": {"about": "The relaxed slab. Its first 12 atoms and its next 12 are perfect crystal, which the lower and the upper lead continue.", "cell_A": [[5.4859, 0.0, 0.0], [-2.7429, 7.8383, 0.0], [0.0, 0.0, 39.0]], "atoms_A": [["W", -1.829, 5.226, 8.723], ["W", 0.0, 0.0, 8.723], ["W", -0.914, 2.613, 8.723], ["W", 0.914, 5.226, 8.723], ["W", 2.743, 0.0, 8.723], ["W", 1.829, 2.613, 8.723], ["W", -0.914, 6.532, 6.5], ["W", 0.914, 1.306, 6.5], ["W", 0.0, 3.919, 6.5], ["W", 1.829, 6.532, 6.5], ["W", 3.657, 1.306, 6.5], ["W", 2.743, 3.919, 6.5], ["W", 1.851, 4.101, 29.729], ["W", 2.765, 1.489, 29.729], ["W", 0.936, 6.714, 29.729], ["W", -0.892, 4.101, 29.729], ["W", 0.022, 1.489, 29.729], ["W", -1.807, 6.714, 29.729], ["W", 2.765, 5.408, 31.951], ["W", 3.679, 2.795, 31.951], ["W", 4.594, 0.182, 31.951], ["W", 0.022, 5.408, 31.951], ["W", 0.936, 2.795, 31.951], ["W", 1.851, 0.182, 31.951], ["W", 0.895, 1.32, 15.41], ["W", -0.009, 3.87, 15.315], ["W", -0.872, 6.515, 15.382], ["W", 3.596, 1.333, 15.326], ["W", 2.772, 3.965, 15.337], ["W", 1.799, 6.528, 15.388], ["W", 1.825, 2.608, 13.158], ["W", 0.916, 5.225, 13.151], ["W", -0.015, 7.829, 13.19], ["W", -0.918, 2.615, 13.159], ["W", -1.828, 5.235, 13.172], ["W", 0.0, 0.009, 13.199], ["W", 2.745, 3.915, 10.947], ["W", 1.827, 6.535, 10.957], ["W", 3.658, 1.303, 10.946], ["W", -0.002, 3.919, 10.949], ["W", -0.919, 6.535, 10.952], ["W", 0.914, 1.306, 10.957], ["S", 0.473, 6.084, 17.57], ["S", -2.31, 7.461, 17.184], ["S", 3.177, 1.318, 17.741], ["S", 0.272, 2.982, 17.564], ["S", 3.123, 4.359, 17.715], ["Mo", -1.466, 6.108, 19.148], ["Mo", 1.282, 7.626, 19.343], ["Mo", 1.16, 1.23, 18.999], ["Mo", 4.06, 2.828, 19.337], ["Mo", 1.292, 4.462, 19.203], ["S", 0.308, 5.955, 20.762], ["S", -2.261, 7.625, 20.803], ["S", 3.222, 1.11, 21.292], ["S", 0.53, 2.817, 20.726], ["S", 3.094, 4.568, 20.829], ["W", 4.634, 0.174, 23.069], ["W", 2.761, 5.361, 23.123], ["W", 3.656, 2.819, 23.054], ["W", 1.819, 0.187, 23.067], ["W", 0.055, 5.458, 23.117], ["W", 0.881, 2.828, 23.124], ["W", 0.007, 1.479, 25.265], ["W", -1.805, 6.715, 25.298], ["W", -0.896, 4.097, 25.293], ["W", 2.763, 1.498, 25.252], ["W", 0.941, 6.723, 25.278], ["W", 1.846, 4.106, 25.295], ["W", 0.939, 2.793, 27.506], ["W", 1.851, 0.187, 27.494], ["W", 0.025, 5.405, 27.504], ["W", 3.681, 2.795, 27.496], ["W", 4.59, 0.186, 27.5], ["W", 2.765, 5.41, 27.503]]}, "run_times": ["r²SCAN+rVV10 relaxation of a bulk crystal, in our DFT code (1 atoms): 11 s on 16 vCPUs (AMD EPYC).", "r²SCAN+rVV10 relaxation of a bulk crystal, in our DFT code (6 atoms): 19 s on 8 vCPUs (AMD EPYC).", "r²SCAN+rVV10 relaxation of the bulk crystals on their common plane lattice, in our DFT code (6 atoms): 74 s on 16 vCPUs (AMD EPYC).", "search for the stack's forms with the learned potentials PET-MAD-XS and PET-MAD, 2 runs (75 atoms): 399 to 464 s each on 16 vCPUs (AMD EPYC).", "r²SCAN+rVV10 relaxation of the stack, in our DFT code, 3 runs (75 atoms): 22 to 47 s each on one H200.", "r²SCAN+rVV10 single point, in our DFT code, 3 runs (45 to 75 atoms): 37 to 49 s each on one H200.", "r²SCAN+rVV10 relaxation of one of the parted halves, in our DFT code (45 atoms): 15 s on one H200.", "rev-vdW-DF2 relaxation of a bulk crystal, in our DFT code (1 atoms): 10 s on 16 vCPUs (AMD EPYC).", "rev-vdW-DF2 single point, in our DFT code, 2 runs (45 to 75 atoms): 20 to 30 s each on one H200.", "vdW-DF-cx relaxation of a bulk crystal, in our DFT code (1 atoms): 10 s on 16 vCPUs (AMD EPYC).", "vdW-DF-cx single point, in our DFT code, 2 runs (45 to 75 atoms): 22 to 30 s each on one H200.", "r²SCAN+rVV10 relaxation of one of the parted halves, in our DFT code (30 atoms): 53 s on 16 vCPUs (AMD EPYC).", "r²SCAN+rVV10 single point, in our DFT code (30 atoms): 501 s on 16 vCPUs (AMD EPYC).", "rev-vdW-DF2 single point, in our DFT code (30 atoms): 271 s on 16 vCPUs (AMD EPYC).", "vdW-DF-cx single point, in our DFT code (30 atoms): 291 s on 16 vCPUs (AMD EPYC).", "r²SCAN transmission in our DFT code, 3 runs (135 atoms): 47 to 240 s each on one H200.", "PBEsol transmission in our DFT code, 2 runs (135 atoms): 46 to 232 s each on one H200.", "LAK transmission in our DFT code (135 atoms): 72 s on one H200.", "PBEsol+SOC transmission in our DFT code (135 atoms): 204 s on one H200."]}